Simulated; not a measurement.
{"formula": "FeAl3", "space_group": "Cmcm", "property": "relaxed structure and formation energy", "method": {"name": "r²SCAN", "program": "dft", "known_error": "On magnetic metals in our tests, it missed measured formation enthalpies by 0.08 eV per atom and volumes by 2% on average. Its competing phases and elements may have used one too. Put on one zero, their energies agreed within 0.13 meV per atom in nine of ten, but about one magnetic run in fifty ended in another state."}, "notes": ["A learned potential took the relaxation's first steps, and DFT finished it. No distortion of lower symmetry was looked for, except any that an order of spins or orbitals brings, so the crystal may be unstable against one.", "The hull is built from a list of measured and predicted phases of these elements, in the same method. Most of those were relaxed by a learned potential and then loosely by DFT, which in a few left the potential's cell as it was.", "In our tests the cohesive energies of 22 transition metals missed by 0.4 eV per atom on average, and a compound carries its elements' errors in proportion.", "The states at the Fermi level are averaged over about 0.1 eV.", "A label such as Al1 counts that element's sites, in the structure's order.", "The crystal's structure is within 0.1 Å of space group P6_3/mmc.", "The formation energy is relative to ferromagnetic bcc Fe and fcc Al.", "r²SCAN puts the magnetic metals Cr, Fe and Co too low in energy beside many of their compounds, so one that has been made can seem unstable, most of all where that element is among its competing phases. In our tests, the formation energies of CoSb, Co₂P, Zr₂Co, HfCo₂, FeGe, FeSi and Cr₃Si lay about 0.1 to 0.2 eV per atom above measured ones, but those of Pt's alloys with Cr or Fe (CrPt₃, FePt, FePt₃ and Fe₃Pt) lay about as far below.", "r²SCAN can give a metal moments that are too large, or that the real one lacks, and can choose the wrong order."], "caution": "Some of these results are doubtful; see the notes after them.", "values": {"formation_energy_eV_per_atom": -0.198, "energy_above_hull_meV_per_atom": 28, "cohesive_energy_eV_per_atom": 4.06, "band_gap_eV": 0.0, "states_at_fermi_level_per_eV_per_atom": 0.34, "unenhanced_sommerfeld_coefficient_mJ_per_K2_per_mol_of_atoms": 0.79, "density_g_per_cm3": 4.04, "volume_Å3_per_atom": 14.07, "magnetic_order": "antiferromagnetic", "kind_of_order_is_decided_in_this_method": true, "net_moment_μB_per_formula_unit": 0.0, "dimensions_of_bonding": 3, "is_polar": false, "nearest_neighbours_Å": {"Fe–Al": 2.37}, "neighbours": {"Fe": "11 Al at 2.37 to 2.73 Å", "Al1": "3 Fe at 2.37 Å and 6 Al (2 at 2.71 and 4 at 2.73 Å)", "Al2": "4 Fe (1 at 2.52, 1 at 2.69 and 2 at 2.73 Å) and 7 Al at 2.64 to 2.73 Å"}, "lowest_mixture_of_other_formulas": [{"formula": "Fe4Al13", "space_group": "C2/m", "share_of_atoms": 0.85, "formation_energy_eV_per_atom": -0.221, "structure_is_from": "the Materials Project"}, {"formula": "FeAl2", "space_group": "I4/mmm", "share_of_atoms": 0.15, "formation_energy_eV_per_atom": -0.251, "structure_is_by_analogy": true}], "energy_above_that_mixture_meV_per_atom": 28}, "measured": ["Measured on Al3Fe (C2/m): density 3.896 g/cm³.", "Measured on FeAl3 (C2/m): formation enthalpy -27 kcal/mol (298 K).", "Measured on Al3Fe (C2/m): formation enthalpy -105 kJ/mol (298 K)."], "structure": {"cell": {"a": 4.135, "b": 7.071, "c": 7.699}, "sites": [["Fe", "4c", 0, 0.1645, 0.25], ["Al", "4c", 0, 0.4995, 0.25], ["Al", "8f", 0, 0.1669, 0.5771]], "relaxed_in": "r²SCAN", "before_relaxation": {"source": "a calculated one from the Alexandria database", "space_group": "Pnma", "cell": {"a": 6.683, "b": 7.512, "c": 4.631}, "sites": [["Fe", "4c", 0.1362, 0.25, 0.0866], ["Al", "4c", 0.4827, 0.25, 0.9074], ["Al", "8d", 0.1689, 0.5599, 0.9026]]}}, "notes_on_the_results": {"notes": ["The crystal's relaxation moved far from the starting structure.", "The crystal's relaxation began in space group Pnma with 16 atoms in the primitive cell, and ended within 0.03 Å of the higher symmetry of space group Cmcm.", "Another structure of this formula, one built by analogy with a form of FeGa₃, in space group P4_2/mnm, lies 9 meV per atom below the crystal. That structure has a formation energy of −0.207 eV per atom and 15.2 Å³ per atom, and is listed with 16 atoms in its primitive cell. On its own mesh of k-points, that structure's gap is 0.3 eV in r²SCAN (a full calculation, which looks between those k-points, may find it up to 1 eV narrower, or closed)."]}, "run_times": {"relaxation_and_ground_state": ["The learned potential PET-OMat, first guess at the structure, which DFT may not use (16 atoms): 9 s on 4 vCPUs (AMD EPYC).", "r²SCAN single point, 3 runs (16 atoms): from 14 s (224 k-points, light settings) to 19 s (54 k-points, spin-polarised) on 4 vCPUs (AMD EPYC), summing to 51 s.", "r²SCAN single point, 12 runs (spin-polarised, light settings): from 10 s (16 atoms, 168 k-points) to 21 s (32 atoms, 90 k-points) on 16 vCPUs (AMD EPYC), summing to 2.9 min.", "r²SCAN relaxation, 6 runs (16 atoms): from 10 s (400 k-points, 3 steps) to 35 s (400 k-points, spin-polarised, 2 steps) on 16 vCPUs (AMD EPYC), summing to 2.0 min.", "r²SCAN single point with band energies (16 atoms, 400 k-points, bands at 300 k-points, spin-polarised): 60 s on 16 vCPUs (AMD EPYC).", "Together these used 99 vCPU-minutes."]}}